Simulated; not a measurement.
{"formula": "BaIn6Bi2", "space_group": "P4/mmm", "property": "relaxed structure and formation energy", "method": {"name": "r²SCAN+rVV10", "program": "dft"}, "notes": ["The values with spin–orbit coupling rest on a further run, with no atom moved. All the others leave it out.", "The hull is built from a list of measured and predicted phases of these elements, in the same method. Most of those were relaxed by a learned potential and then loosely by DFT, which in a few left the potential's cell as it was.", "Without spin–orbit coupling, which lowers free atoms of Tl, Pb, Bi and Po, the cohesive energy is too high.", "The states at the Fermi level are averaged over about 0.1 eV.", "A label such as In1 counts that element's sites, in the structure's order.", "The formation energy is relative to bcc Ba, fcc In and rhombohedral Bi.", "Our list of phases has no other structure of this formula, so none was compared."], "values": {"formation_energy_eV_per_atom": -0.231, "energy_above_hull_meV_per_atom": 73, "cohesive_energy_eV_per_atom": 2.81, "band_gap_eV": 0.0, "states_at_fermi_level_per_eV_per_atom": 0.44, "unenhanced_sommerfeld_coefficient_mJ_per_K2_per_mol_of_atoms": 1.04, "density_g_per_cm3": 7.56, "volume_Å3_per_atom": 30.35, "magnetic_order": "none", "formation_energy_with_spin_orbit_eV_per_atom": -0.232, "band_gap_with_spin_orbit_eV": 0.0, "states_at_fermi_level_with_spin_orbit_per_eV_per_atom": 0.5, "dimensions_of_bonding": 3, "is_polar": false, "nearest_neighbours_Å": {"Bi–Bi": 3.18, "In–Bi": 3.23, "In–In": 3.33, "Ba–Bi": 3.69}, "neighbours": {"Ba": "8 Bi at 3.69 Å [distorted cube]", "In1": "12 In (4 at 3.33 and 8 at 3.34 Å) [cuboctahedron]", "In2": "12 In (4 at 3.33 and 8 at 3.34 Å) [cuboctahedron]", "In3": "2 Bi at 3.23 Å and 8 In (4 at 3.33 and 4 at 3.34 Å)", "Bi": "1 Bi at 3.18 Å, 4 In at 3.23 Å and 4 Ba at 3.69 Å"}, "lowest_mixture_of_other_formulas": [{"formula": "BaIn4", "space_group": "I4/mmm", "share_of_atoms": 0.556, "formation_energy_eV_per_atom": -0.516, "structure_is_from": "the Materials Project"}, {"formula": "InBi", "space_group": "F-43m", "share_of_atoms": 0.444, "formation_energy_eV_per_atom": -0.04, "structure_is_from": "the Materials Project"}], "energy_above_that_mixture_meV_per_atom": 73}, "structure": {"cell": {"a": 4.703, "c": 12.351}, "sites": [["Ba", "1a", 0, 0, 0], ["In", "1b", 0, 0, 0.5], ["In", "1d", 0.5, 0.5, 0.5], ["In", "4i", 0, 0.5, 0.3079], ["Bi", "2h", 0.5, 0.5, 0.1287]], "relaxed_in": "r²SCAN+rVV10", "before_relaxation": {"source": "a calculated one from the Alexandria database", "space_group": "P4/mmm", "cell": {"a": 5.057, "c": 11.475}, "sites": [["Ba", "1a", 0, 0, 0], ["In", "1b", 0, 0, 0.5], ["In", "1d", 0.5, 0.5, 0.5], ["In", "4i", 0, 0.5, 0.3157], ["Bi", "2h", 0.5, 0.5, 0.1365]]}}, "notes_on_the_results": {"notes": ["DFT reaches this structure both by itself and after a learned potential has taken the relaxation's first steps. No distortion of lower symmetry was looked for, except any that an order of spins or orbitals brings, so the crystal may be unstable against one.", "The InBi in the mixture lies 13 meV per atom below a measured form, which is in space group P4/nmm (COD 9008957).", "No moments survive from a start with parallel spins."], "on_the_method": {"known_error": "On compounds with a large volume per atom in our tests, it missed measured formation enthalpies by 0.06 eV per atom and volumes by 1.7% on average. Its competing phases and elements may have used any of our builds. Put on one zero, their energies agreed within 0.13 meV per atom in nine of ten, but about one magnetic run in fifty ended in another state."}}, "run_times": {"relaxation_and_ground_state": ["The learned potential PET-MAD, first guess at the structure, which DFT may not use (9 atoms): 13 s on 4 vCPUs (AMD EPYC).", "r²SCAN+rVV10 single point, 4 runs (9 atoms): from 14 s (128 k-points, light settings) to 24 s (32 k-points, spin-polarised) on 4 vCPUs (Intel Xeon), summing to 78 s.", "r²SCAN+rVV10 relaxation, 4 runs (9 atoms): from 13 s (128 k-points, 3 steps) to 37 s (128 k-points, 11 steps) on 16 vCPUs (Intel Xeon), summing to 82 s.", "r²SCAN+rVV10 relaxation (9 atoms, 64 k-points, 5 steps): 29 s on 4 vCPUs (Intel Xeon).", "r²SCAN+rVV10 single point with band energies (9 atoms, 196 k-points, bands at 104 k-points): 7 s on 16 vCPUs (AMD EPYC).", "r²SCAN+rVV10 single point with density of states (9 atoms, 72 k-points, 576-point k-mesh for the density of states): 14 s on 16 vCPUs (Intel Xeon).", "r²SCAN+rVV10+SOC single point with density of states (9 atoms, 72 k-points, 576-point k-mesh for the density of states): 28 s on 16 vCPUs (Intel Xeon).", "Together these used 43 vCPU-minutes."]}}